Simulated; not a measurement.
{"formula": "Ca4BiSbS", "space_group": "Cmcm", "property": "spin–orbit splittings at the band edges", "method": {"name": "r²SCAN with spin–orbit coupling", "program": "dft", "known_error": "In our tests on 11 semiconductors with no atom heavier than tellurium, r²SCAN's split-off energies were typically 5% under the measured ones (in Carrier and Wei, arXiv:cond-mat/0403409), while its gaps are usually too narrow, and its spin splittings have had only one test against measurement (Sakano et al., arXiv:1205.3005)."}, "notes": ["The bands, and so the gap, were made self-consistent with spin–orbit coupling, with no atom moved.", "The crystal has an inversion, which with time reversal keeps every level twofold, so no band's spins are split.", "Coordinates of k are in the reciprocal axes of the conventional cell.", "The remaining notes are on the crystal's structure and ground state.", "Without spin–orbit coupling, the gap in r²SCAN+rVV10 of a compound of Pb, Bi or Po can be far wider than the real one, as it is in PbTe and Bi₂Te₃.", "With spin–orbit coupling a gap in r²SCAN+rVV10 is usually too narrow, so it needn't be nearer the real one than the gap without."], "structure": {"cell": {"a": 7.269, "b": 16.442, "c": 7.266}, "sites": [["Ca", "4c", 0, 0.0736, 0.25], ["Ca", "4c", 0, 0.4229, 0.25], ["Ca", "8d", 0.25, 0.25, 0], ["Bi", "4c", 0, 0.6135, 0.25], ["Sb", "4c", 0, 0.8842, 0.25], ["S", "4c", 0, 0.2486, 0.25]], "relaxed_in": "r²SCAN+rVV10", "starting_structure": "a calculated one from the Alexandria database"}, "values": {"r²SCAN_gap_without_the_coupling_eV": 1.12, "r²SCAN_gap_with_the_coupling_eV": 0.83, "valence_top_at": "Γ", "conduction_bottom_at": "zone-boundary point k = (0, 1, 0)", "valence_spin_splitting_meV": 0, "valence_spin_splitting_coefficient_α_eV_Å": 0, "conduction_spin_splitting_meV": 0, "conduction_spin_splitting_coefficient_α_eV_Å": 0}, "ground_state": {"method": "r²SCAN+rVV10", "program": "dft", "energy_above_hull_meV_per_atom": 81, "magnetic_order": "none"}, "notes_on_the_results": {"notes": ["Without the coupling, the valence edge at Γ has three levels within 218 meV. With it, the second pair of levels there lies 175 meV lower than the first, and the third 1.08 eV lower. The closest fit to one threefold level has a split-off energy of 976 meV. That doesn't count as a value, since without the coupling another level lies 785 meV lower, and the coupling here may be strong enough to mingle the two.", "Without the coupling, the conduction edge at the zone-boundary point k = (0, 1, 0) has three levels within 260 meV. With it, the second pair of levels there lies 137 meV higher than the first, and the third 263 meV higher. The closest fit to one threefold level has a split-off energy of 49 meV. That doesn't count as a value, since unrelated levels can fit so small an energy by chance."]}, "run_times": {"this_property": ["r²SCAN single point, 2 runs (14 atoms): 16 s (36 k-points) and 23 s (90 k-points) on 4 vCPUs (AMD EPYC).", "r²SCAN single point with band energies (14 atoms, 36 k-points, bands at 33 k-points): 12 s on 16 vCPUs (AMD EPYC).", "r²SCAN single point with band energies (14 atoms, 36 k-points, bands at 8 k-points): 18 s on 4 vCPUs (AMD EPYC).", "r²SCAN+SOC single point with band energies (14 atoms, 36 k-points, with a search for the band edges over many further k-points): 21 s on 16 vCPUs (AMD EPYC).", "Together these used 13 vCPU-minutes."]}}